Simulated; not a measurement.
{"property": "capture of carriers at a defect's level", "host": "bixbyite In₂O₃", "formula": "In2O3", "space_group": "Ia-3", "defect": "Al on a site of In next to Mg on a site of In", "symbol": "Al_In–Mg_In", "level": "(+2/+1)", "lies_on": "site 1 of In's 2 kinds (6 O at a mean 2.18 Å in the crystal) and site 2 of In's 2 kinds (6 O at a mean 2.19 Å in the crystal)", "series": ["Capture at the levels of Al_In–Mg_In in bixbyite In₂O₃", "Capture at the (+2/+1) level of Al_In in bixbyite In₂O₃, alone and with a neighbouring defect", "Capture at the (+2/+1) level of Mg_In in bixbyite In₂O₃, alone and with a neighbouring defect"], "method": "Every value is calculated by DFT, and not measured, in our plane-wave PAW DFT code. Each is under its method's name: the screened hybrid HSE06; DD-r²SCAN, which is r²SCAN with a share of 1/ε∞ = 0.232 of unscreened exact exchange; the middle-range hybrid HISS; or plain r²SCAN, whose gap is too narrow. The cell has 160 sites, on r²SCAN's lattice, with one mean-value k-point and smooth cutoffs centred on 510 eV (HSE06 and HISS) and 540 eV (DD-r²SCAN and r²SCAN). Each charge's start came from a search of many sites, shapes and spins in r²SCAN and HSE06, on an earlier build. HSE06 relaxed those starts. To find two states that a downhill path joins, one charge's structure is then given the other charge and relaxed. Each method relaxed both states at those spins, and followed each along the line through the minima, with closed shells kept unpolarised. Lower electronic states were searched for at both minima's structures, and not at the other points. The points take a looser SCF tolerance than the default, which moved a test's energy by under 0.2 meV. Where the carrier leaves its orbital on the defect, the difference of the two curves is extended as a straight line. Levels have Kumagai and Oba's correction (Phys. Rev. B 89, 195205), and count from that method's own band edges. The ions beyond the cell are added, as a second vibration that a point charge displaces, to the relaxation energies, Huang–Rhys factors, light, barriers and cross-sections. Cross-sections follow Alkauskas, Yan and Van de Walle (Phys. Rev. B 90, 075202), on each method's anharmonic curves. All take HSE06's electron–phonon coupling with the bands within 26 meV of the edge, uncorrected for the cell's charge, and a point charge's Sommerfeld factor at HSE06's harmonic mean mass. That analysis is by our own code. There is no spin–orbit coupling, dispersion term, vibrational entropy or narrowing of the gap by vibrations.", "lab_check": {"result": "This kind missed most of the marks that were set before it was compared with measurements. Only its levels passed. The figures are HSE06's, mostly for Si, Ge and GaN, and no gate oxide or silicon nitride was checked.", "levels": "Passed in HSE06 and DD-r²SCAN, and missed in the other two. 55 of 57 were found, and missed by 0.13 eV on average (10% of the gap), and by up to 0.67. DD-r²SCAN's missed by 0.13, HISS's by 0.18 and r²SCAN's by 0.28. Differences within a host missed by 0.14 eV, which is 90% of their mean size, though those over 0.2 eV had the right sign in 93% of pairs. The only three in oxides (Ga₂O₃ and ZnO) were all about 0.4 eV too shallow (34 to 71% of their depth). HSE06's gaps of GaN and AlN are 8% too narrow, and the other hybrids' 5 to 16% too wide. Oxides' gaps may be further off.", "relaxation_energies": "Missed. 20 were too large by 0.17 eV on average (53% of the measured mean), as an offset and not a factor, and the other hybrids' were larger still. In GaN about 0.07 eV of that comes from how the measured ones are defined. Changes within a host were good to 28%, and those over 0.1 eV had the right sign in 96% of pairs. Ten phonon energies were 37% too low, largely as they leave out the ions beyond the cell.", "light": "Missed. All 16 energies were too low, by 0.45 eV on average (17%; DD-r²SCAN's missed by 12% and HISS's by 11%) and by up to 1.3 in ZnO, though changes over 0.2 eV within a host all had the right sign. Ten widths in GaN were within 11% on average, but their order was unreliable.", "cross_sections": "Missed badly. 30 of 44 got a value. The 16 that release under three times their relaxation energy were off by a median factor of 10, and by up to 10⁵. The other 14 were off by a median factor of about 6,000, and by up to 10¹⁰ or more, nearly all too low, as were all 7 at attractive centres.", "barriers": "Missed. The cross-sections' own had a value for only 11, which missed by 0.02 eV on average, or as much as their size. Of the 16 classical barriers on the curves, 8 were under 0.1 eV, and the rest were 0.12 to 2.3 eV. So a high barrier or a small cross-section here doesn't show that the real capture is slow."}, "known_error": "A random sample, of 69 levels of 25 defects, was repeated in HSE06 in a cell about twice as large, at one k-point. In gaps over 2 eV the levels moved by 0.3% of the gap on average, the relaxation energies by 1.5% of their mean and the barriers by 5% of theirs. In narrower gaps those were 1.3%, 7% and 27%, the last mostly in a few cases. Cross-sections typically moved under twofold, but at worst by over 10⁵ (in Ge). By the later, fuller set of those repeats, about one in nine distances between the minima, and one in seven Huang–Rhys factors, moved by 10% or more. Searching 26 crossings in all coordinates changed their barriers by about 20% of their mean, and lowered 5 by over 0.1 eV. In a small cell, VASP's HSE06 repeated 172 sums of the two relaxation energies to 0.3% of their mean in the wider gaps, and to 0.5% in the narrower. In one more it ended in another electronic state, and was 55% higher. A barrier that rests on an extended curve is rough. Searching 61 defects again, with three times the random moves, found a lower state at 7 of their 183 stable charges (4%).", "definitions": "Q is the mass-weighted distance along the straight line from the higher charge's minimum (x = 0) to the lower's (x = 1). A charge's relaxation energy is its energy at the other's structure above its own minimum. Its phonon energy is from the cell's curvature along Q about that minimum, and its Huang–Rhys factor counts the phonons in its relaxation. A barrier on the curves is the least classical energy at which the two states meet, with the carrier at its band's edge. Tunnelling or a crossing off the line can make a real activation energy far lower, and a repulsive centre's field adds to it. Marcus's is (released − λ)²/4λ, for the mean relaxation energy λ, where the two are within twofold. A capture is inverted if it releases more than the final charge's relaxation energy. Light's energies are vertical ones, between the level and that band's edge. They're given where they lie in the gap and both charges keep the carrier on the defect, and don't show that it glows. A width is at half height, for a Gaussian. It takes one vibration along the line for all those in the cell, and so is narrower than they would give wherever soft and stiff ones both take part. A cross-section is for direct capture by many phonons alone, into one final structure, and is the coefficient over √(3kT/m), with the density-of-states mass. It leaves out capture through excited or hydrogen-like states, other vibrations, Auger capture and light, so a real one can be far larger. The carrier is taken to be in its band, though many oxides trap holes by themselves. A host's atom between the sites, with an empty site beside it, has sometimes just swung aside by about 1 Å, with its bonds whole. A small v is a vacancy.", "notes_with_values_in_HSE06_unless_they_name_another_method": ["In this host HSE06 traps a hole with no defect, about 0.12 eV from its band's edge. So a defect binds one only by as much as its level is deeper than that.", "Some of these results are doubtful; see the notes after them."], "band_gap_eV": {"HSE06": 2.6, "DD-r²SCAN": 3.52, "HISS": 3.55, "r²SCAN": 1.67}, "level_above_valence_band_eV": {"HSE06": 0.1, "DD-r²SCAN": 0.58, "HISS": 0.49}, "distance_between_the_minima_u½Å": {"HSE06": 3.07, "DD-r²SCAN": 3.13, "HISS": 3.27}, "longest_move_of_an_atom_Å": {"HSE06": 0.29, "DD-r²SCAN": 0.29, "HISS": 0.31}, "part_of_each_relaxation_energy_from_ions_beyond_the_cell_eV": 0.22, "states": [{"charge": 2, "net_spin_μB": 3, "structure_in_HSE06": "One Mg lies on a 6-fold site of In, with 6 O at 2.04 to 2.54 Å. One Al lies on a 6-fold site of In, with 6 O at 1.88 to 2.03 Å. Those two atoms are 3.58 Å apart.", "relaxation_is_a_rough_one_from_an_extended_curve_in": "HSE06, DD-r²SCAN and HISS", "relaxation_energy_eV": {"HSE06": 0.93, "DD-r²SCAN": 0.97, "HISS": 1.18}, "phonon_energy_meV": {"HSE06": 25, "DD-r²SCAN": 28, "HISS": 29}, "Huang_Rhys_factor": {"HSE06": 31.0, "DD-r²SCAN": 30.0, "HISS": 37.0}}, {"charge": 1, "net_spin_μB": 2, "structure_in_HSE06": "One Mg lies on a 6-fold site of In, with 5 O at 1.99 to 2.34 Å. One Al lies on a 6-fold site of In, with 6 O at 1.89 to 2.02 Å. Those two atoms are 3.74 Å apart.", "relaxation_energy_eV": {"HSE06": 1.33, "DD-r²SCAN": 1.44, "HISS": 1.57}, "phonon_energy_meV": {"HSE06": 35, "DD-r²SCAN": 36, "HISS": 37}, "Huang_Rhys_factor": {"HSE06": 35.0, "DD-r²SCAN": 37.0, "HISS": 40.0}}], "electron_capture": {"reaction": "Al_In–Mg_In(+2) + e⁻ → Al_In–Mg_In(+1)", "centre": "attractive", "energy_released_eV": {"HSE06": 2.51, "DD-r²SCAN": 2.94, "HISS": 3.06}, "barrier_rests_on_an_extended_curve_in": "HSE06, DD-r²SCAN and HISS", "Marcus's_barrier_eV": {"HSE06": 0.42, "DD-r²SCAN": 0.62, "HISS": 0.52}, "emitted_light_eV": {"HSE06": 1.18, "DD-r²SCAN": 1.5, "HISS": 1.49}, "its_width_at_0_K_eV": {"HSE06": 0.53, "DD-r²SCAN": 0.54, "HISS": 0.56}, "doubts_on_the_cross_section": "An attractive centre often captures much faster through its hydrogen-like states.", "direct_multiphonon_cross_section_at_300_K_cm²": {"HSE06": 2.4e-17, "DD-r²SCAN": 8.5e-19, "HISS": 6.9e-19}, "its_range_among_the_hybrids_in_decades": 1.5, "in_HSE06": {"coupling_eV_per_u½Å": 0.033, "coupling_taken_at": "Al_In–Mg_In(+2)", "Sommerfeld_factor_at_300_K": 14.0, "coefficient_at_300_K_cm³_per_s": 6e-10, "cross_section_cm²": {"150 K": 3.2e-18, "450 K": 9e-17}, "its_activation_energy_near_300_K_eV": 0.09}}, "hole_capture": {"reaction": "Al_In–Mg_In(+1) + h⁺ → Al_In–Mg_In(+2)", "centre": "repulsive", "energy_released_eV": {"HSE06": 0.1, "DD-r²SCAN": 0.58, "HISS": 0.49}, "barrier_rests_on_an_extended_curve_in": "HSE06 and DD-r²SCAN", "barrier_on_the_curves_eV": {"DD-r²SCAN": 0.06}, "Marcus's_barrier_eV": {"HSE06": 0.24, "DD-r²SCAN": 0.08, "HISS": 0.14}, "absorbed_light_that_frees_the_carrier_eV": {"HSE06": 1.43, "DD-r²SCAN": 2.02, "HISS": 2.06}, "doubts_on_the_cross_section": "A point charge overstates the repulsion of so heavy or weakly screened a carrier.", "direct_multiphonon_cross_section_at_300_K_cm²": {"HSE06": 5.3e-24, "DD-r²SCAN": 4e-21, "HISS": 1.9e-22}, "its_range_among_the_hybrids_in_decades": 2.9, "in_HSE06": {"coupling_eV_per_u½Å": 0.012, "coupling_taken_at": "Al_In–Mg_In(+2)", "Sommerfeld_factor_at_300_K": 3.1e-06, "coefficient_at_300_K_cm³_per_s": 2.8e-17, "cross_section_cm²": {"150 K": "under 1e-24", "450 K": 3e-22}, "its_activation_energy_near_300_K_eV": 0.29}}, "agreement_between_methods": {"the_level_lies": {"in the gap's lower half": "HSE06, DD-r²SCAN and HISS"}, "the_lower_barrier_on_the_curves_is": {"neither, within 0.05 eV or both too high": "HSE06", "the hole's": "DD-r²SCAN and HISS"}, "the_electron's_capture_is": {"inverted": "HSE06, DD-r²SCAN and HISS"}, "the_hole's_capture_is": {"not inverted": "HSE06, DD-r²SCAN and HISS"}, "range_of_λ_among_the_hybrids_as_percent_of_its_mean": 20}, "atoms_in_HSE06": {"orbital_that_takes_the_carrier": "By Löwdin's projections at x = 0.5 and one k-point, which can make like atoms differ, it has 56% on O7 (mostly p), 8% on O8 (mostly p), 6% on O11 (mostly p) and 6% on O10 (mostly p), and 6% on the half of the atoms that is furthest from the defect.", "bonds_and_near_distances_that_change_most_Å_from_+2_to_+1": ["O7–In2 2.590 → 2.198", "O6–Mg1 2.540 → 2.760", "O7–In3 2.312 → 2.160", "O2–Mg1 2.211 → 2.339", "O2–In1 2.402 → 2.516", "In4–O7 2.289 → 2.180"], "columns": "atom | place at x = 0, in Å from the defect's middle | move to x = 1, in Å | moments at x = 0 and 1, in μB | Bader charges likewise", "nearest_atoms": ["Mg1 | 1.40 -1.12 -0.02 | 0.09 -0.17 -0.05 | 0.01 0.01 | 1.76 1.75", "Al1 | -1.40 1.12 0.02 | 0.01 0.00 -0.01 | 0.01 0.01 | 2.58 2.58", "O1 | -2.11 2.37 1.22 | 0.00 0.00 0.00 | 0.01 0.01 | -1.43 -1.43", "O2 | -0.35 -0.14 -0.96 | -0.07 -0.11 -0.01 | 0.74 0.81 | -1.02 -0.95", "O3 | -2.52 1.87 -1.34 | 0.00 -0.01 0.00 | 0.00 0.00 | -1.42 -1.43", "O4 | -2.55 -0.22 0.80 | 0.00 0.00 0.00 | 0.01 0.01 | -1.42 -1.41", "O5 | 0.07 2.17 -0.88 | -0.02 0.01 -0.01 | 0.28 0.15 | -1.24 -1.33", "O6 | -0.09 0.39 1.39 | -0.02 0.03 0.02 | 0.74 0.78 | -0.93 -0.90", "O7 | 2.20 -2.78 -0.89 | 0.25 0.04 -0.14 | 0.76 0.00 | -0.90 -1.39", "O8 | 0.26 -2.57 0.88 | -0.04 0.01 0.03 | 0.10 0.02 | -1.34 -1.38", "O9 | 2.79 -0.39 1.29 | -0.02 -0.03 0.01 | 0.00 0.01 | -1.38 -1.38", "O10 | 2.47 -0.08 -1.47 | -0.05 0.08 0.02 | 0.03 0.01 | -1.35 -1.36", "In1 | 1.02 1.04 -2.55 | 0.00 0.04 0.00 | 0.00 0.00 | 1.96 1.95", "In2 | 3.91 -1.45 -2.30 | -0.08 -0.08 0.07 | 0.01 0.00 | 1.95 1.97", "In3 | 3.88 -4.11 -0.04 | -0.03 0.05 -0.03 | 0.00 0.00 | 1.98 1.98", "In4 | 1.62 -4.14 -2.64 | 0.06 0.08 0.06 | 0.00 0.00 | 1.98 1.97", "O11 | 2.86 -2.65 -3.67 | 0.03 0.01 -0.12 | 0.04 0.00 | -1.29 -1.31"]}, "curves_in_HSE06": {"columns": "x | Q in u½Å | the cell's energy in eV above its own minimum, of Al_In–Mg_In(+2) | of Al_In–Mg_In(+1). Brackets mark a point that the curve leaves out, as one charge's electrons are changing their state there or before it, and a dash one that wasn't obtained.", "points": ["-1.76 | -5.41 | 2.607 | –", "-1.31 | -4.01 | 1.406 | –", "-0.87 | -2.67 | 0.610 | –", "-0.46 | -1.41 | 0.163 | (1.432)", "0.00 | 0.00 | 0.000 | 1.108", "0.25 | 0.77 | 0.043 | 0.654", "0.50 | 1.53 | 0.157 | 0.306", "0.75 | 2.30 | (0.298) | 0.081", "1.00 | 3.07 | (0.376) | 0.000", "1.33 | 4.09 | (0.552) | 0.169", "1.62 | 4.96 | (1.005) | 0.636", "1.88 | 5.78 | – | 1.444", "2.14 | 6.55 | – | 2.655"]}, "host_crystal": {"primitive_cell_Å": ["5.0785 5.0785 5.0785", "5.0785 -5.0785 -5.0785", "-5.0785 5.0785 -5.0785"], "supercell_matrix": [[-1, 1, 0], [-1, -1, -2], [-1, -2, -1]], "nearest_image_Å": 14.4, "means_over_directions_in_r²SCAN": {"optical_permittivity": 4.31, "static_permittivity": 10.5, "mean_longitudinal_optical_phonon_meV": 70}, "masses_of_one_band_and_valley_in_HSE06": {"electron": {"density_of_states": 0.22, "harmonic_mean": 0.22}, "hole": {"density_of_states": 5.0, "harmonic_mean": 4.4}}}, "notes_on_the_results": {"notes_with_values_in_HSE06_unless_they_name_another_method": ["The search for starts, in HSE06 or r²SCAN, met a state well under its own lowest Al_In–Mg_In(+2), at this charge or another, in which the host had rearranged further or another defect had formed. That state wasn't taken as a start.", "The search for starts, in HSE06 or r²SCAN, met a state well under its own lowest Al_In–Mg_In(+1), at this charge or another, in which the host had rearranged further or another defect had formed. That state wasn't taken as a start.", "In r²SCAN a carrier spread over the cell on relaxing, so there are no values.", "With no defect, this host traps two holes in HSE06 as an O–O bond, and this level is little deeper than that, if at all. "]}, "run_times": ["HSE06 relaxation and search for lower electronic states in our DFT code, 3 runs (160 atoms): 39 to 45 s each on one H100.", "HSE06 in our DFT code: both charges' relaxations, the points of both curves, and the searches for lower electronic states (160 atoms): 293 s on one H100.", "HSE06 relaxation of the perfect supercell, and band edges in the primitive cell, in our DFT code (160 atoms): 18 s on one H200.", "HSE06 electron–phonon couplings with the band edges in our DFT code (160 atoms): 163 s on one H100.", "DD-r²SCAN in our DFT code: both charges' relaxations, the points of both curves, and the searches for lower electronic states (160 atoms): 416 s on one H100.", "DD-r²SCAN relaxation of the perfect supercell, and band edges in the primitive cell, in our DFT code (160 atoms): 17 s on one H100.", "HISS in our DFT code: both charges' relaxations, the points of both curves, and the searches for lower electronic states (160 atoms): 372 s on one H100.", "HISS relaxation of the perfect supercell, and band edges in the primitive cell, in our DFT code (160 atoms): 38 s on one H200.", "r²SCAN in our DFT code: both charges' relaxations, the points of both curves, and the searches for lower electronic states (160 atoms): 1,430 s on 32 vCPUs (Intel Xeon Platinum 8488C).", "r²SCAN relaxation of the perfect supercell, and band edges in the primitive cell, in our DFT code (160 atoms): 28 s on 32 vCPUs (AMD EPYC)."]}